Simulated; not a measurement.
{"formula": "La9MgIn2", "space_group": "P4/mmm", "property": "relaxed structure and formation energy", "method": {"name": "r²SCAN", "program": "dft", "known_error": "On alloys and other crystals with few anions or none in our tests, it missed measured formation enthalpies by 0.05 eV per atom and volumes by 1.5% on average. Its competing phases and elements may have used any of our builds. Put on one zero, their energies agreed within 0.13 meV per atom in nine of ten, but about one magnetic run in fifty ended in another state."}, "notes": ["A learned potential took the relaxation's first steps, and DFT finished it. No distortion of lower symmetry was looked for, except any that an order of spins or orbitals brings, so the crystal may be unstable against one.", "The hull is built from a list of measured and predicted phases of these elements, in the same method. Most of those were relaxed by a learned potential and then loosely by DFT, which in a few left the potential's cell as it was.", "The states at the Fermi level are averaged over about 0.1 eV.", "A label such as La1 counts that element's sites, in the structure's order.", "The formation energy is relative to double hcp La, hcp Mg and tetragonal In.", "Our list of phases has no other structure of this formula, so none was compared."], "caution": "Some of these results are doubtful; see the notes after them.", "structure": {"cell": {"a": 5.115, "c": 15.195}, "sites": [["La", "1a", 0, 0, 0], ["La", "2e", 0, 0.5, 0.5], ["La", "2g", 0, 0, 0.3291], ["La", "4i", 0, 0.5, 0.1697], ["Mg", "1c", 0.5, 0.5, 0], ["In", "2h", 0.5, 0.5, 0.3351]], "relaxed_in": "r²SCAN", "before_relaxation": {"source": "a calculated one from the Alexandria database", "space_group": "P4/mmm", "cell": {"a": 5.09, "c": 15.226}, "sites": [["La", "1a", 0, 0, 0], ["La", "2e", 0, 0.5, 0.5], ["La", "2g", 0, 0, 0.3331], ["La", "4i", 0, 0.5, 0.1692], ["Mg", "1c", 0.5, 0.5, 0], ["In", "2h", 0.5, 0.5, 0.3335]]}}, "values": {"formation_energy_eV_per_atom": -0.268, "energy_above_hull_meV_per_atom": 19, "cohesive_energy_eV_per_atom": 3.76, "band_gap_eV": 0.0, "states_at_fermi_level_per_eV_per_atom": 1.09, "unenhanced_sommerfeld_coefficient_mJ_per_K2_per_mol_of_atoms": 2.57, "density_g_per_cm3": 6.28, "volume_Å3_per_atom": 33.13, "magnetic_order": "ferrimagnetic", "kind_of_order_is_decided_in_this_method": false, "net_moment_μB_per_formula_unit": 0.69, "dimensions_of_bonding": 3, "is_polar": false, "nearest_neighbours_Å": {"La–La": 3.52, "La–In": 3.58, "La–Mg": 3.62}, "neighbours": {"La1": "4 Mg at 3.62 Å and 8 La at 3.63 Å [cuboctahedron]", "La2": "4 In at 3.58 Å and 8 La (4 at 3.62 and 4 at 3.65 Å) [cuboctahedron]", "La3": "8 La (4 at 3.52 and 4 at 3.65 Å) and 4 In at 3.62 Å [cuboctahedron]", "La4": "8 La (2 at 3.52, 4 at 3.62 and 2 at 3.63 Å), 2 In at 3.58 Å and 2 Mg at 3.63 Å [cuboctahedron]", "Mg": "12 La (4 at 3.62 and 8 at 3.63 Å) [cuboctahedron]", "In": "12 La (8 at 3.58 and 4 at 3.62 Å) [cuboctahedron]"}, "lowest_mixture_of_other_formulas": [{"formula": "La3In", "space_group": "P6_3/mmc", "share_of_atoms": 0.667, "formation_energy_eV_per_atom": -0.392, "structure_is_by_analogy": true}, {"formula": "La4Mg", "space_group": "I4/mmm", "share_of_atoms": 0.278, "formation_energy_eV_per_atom": -0.065, "structure_is_from": "the Materials Project"}, {"formula": "LaMg", "space_group": "Pm-3m", "share_of_atoms": 0.056, "formation_energy_eV_per_atom": -0.125, "structure_is_from": "the Materials Project"}], "energy_above_that_mixture_meV_per_atom": 19}, "notes_on_the_results": {"notes": ["The La₃In in the mixture lies 6 meV per atom below a measured form, which is in space group Pm-3m (COD 1538828).", "The relaxed crystal is itself among the listed phases, one from Alexandria.", "The magnetic order is undecided, since the lowest states are too close to rank with confidence. DFT often gives a metal weak moments that the real one lacks, so this one's may not be real."]}, "run_times": {"relaxation_and_ground_state": ["The learned potential PET-MAD, first guess at the structure, which DFT may not use (12 atoms): 14 s on 4 vCPUs (AMD EPYC).", "r²SCAN single point, 8 runs (12 atoms): from 16 s (100 k-points, light settings) to 1.7 min (100 k-points, spin-polarised, light settings) on 4 vCPUs (AMD EPYC), summing to 6.4 min.", "r²SCAN single point, 11 runs (spin-polarised): from 17 s (24 atoms, 75 k-points, light settings) to 54 s (24 atoms, 128 k-points) on 16 vCPUs (AMD EPYC), summing to 5.1 min.", "r²SCAN relaxation, 2 runs (12 atoms, 100 k-points, spin-polarised, 5 steps): 63 to 66 s each on 16 vCPUs (AMD EPYC).", "r²SCAN single point with band energies (12 atoms, 256 k-points, bands at 78 k-points, spin-polarised): 63 s on 16 vCPUs (AMD EPYC).", "Together these used 2.7 vCPU-hours."]}}